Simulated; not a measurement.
{"formula": "Ce5NdN6", "space_group": "C2/m", "property": "Bader charges", "method": {"name": "r²SCAN, with Bader's analysis of the density", "program": "our DFT code", "known_error": "In our tests on ten compounds of lanthanides with 4f in the core, our DFT code's charge on the lanthanide was 0.03 to 0.08 e higher than VASP's, and no other element's differed by more."}, "notes": ["A Bader charge is not an oxidation state: in a salt it's usually smaller, and in an alloy it also counts how the atoms share the space.", "Our own script averages the atoms' charges, and gives any maximum of the density on a bond between two like atoms of a non-metal or metalloid to those atoms.", "Electrons between the atoms, as in an electride, count as an atom's unless the density has a maximum there.", "The remaining notes are on the crystal's structure and ground state.", "Nd is calculated as trivalent, with its 4f electrons held in the core, so their moment and levels are left out. Its PAW file is pslibrary's, regenerated with an added f projector that was set by agreement with VASP.", "r²SCAN leaves the 4f electron of trivalent Ce at the Fermi level, which can make an insulator a metal. A partly filled 4f shell has several states in r²SCAN, and a calculation can end in one that is up to 0.1 eV per atom above the lowest.", "r²SCAN can give a metal moments that are too large, or that the real one lacks, and can choose the wrong order."], "caution": "The crystal's structure or ground state is in some doubt; see the notes after the results.", "values": {"mean_charges_e": {"Ce": 1.78, "Nd": 1.72, "N": -1.77}, "mean_basin_volumes_Å3": {"Ce": 18.1, "Nd": 18.0, "N": 14.9}}, "structure": {"cell": {"a": 6.232, "b": 10.791, "c": 6.232, "beta": 109.48}, "sites": [["Ce", "2a", 0, 0, 0], ["Ce", "4g", 0, 0.3334, 0], ["Ce", "4h", 0, 0.1667, 0.5], ["Nd", "2d", 0, 0.5, 0.5], ["N", "4i", 0.2447, 0, 0.754], ["N", "8j", 0.2452, 0.17, 0.2459]], "relaxed_in": "r²SCAN", "starting_structure": "a calculated one from the Alexandria database"}, "ground_state": {"method": "r²SCAN", "program": "our DFT code", "energy_above_hull_meV_per_atom": 2, "magnetic_order_without_the_4f_moments_of_Nd": "ferromagnetic", "kind_of_order_is_decided_in_this_method": false}, "notes_on_the_results": {"notes": ["The remaining notes are on the crystal's structure and ground state.", "The magnetic order is undecided, since the lowest states are too close to rank with confidence."]}, "run_times": {"this_property": ["Our DFT code, r²SCAN single point with Bader charges (12 atoms, 8×8×8 k-mesh, spin-polarised): 2.5 min on 16 vCPUs (Intel Xeon)."]}}